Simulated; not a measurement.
{"formula": "Nb2NiS5", "space_group": "C2/m", "property": "band gap", "method": {"name": "HSE06, without phonons or spin–orbit coupling", "program": "dft", "known_error": "In our tests HSE06 left no gap in two magnets that are measured to have one of about 1 eV or more."}, "notes": ["The calculation keeps the crystal's symmetry, so it could miss a gap that needs orbitals or charges to order, or atoms to pair.", "An atomic sphere holds only a third to three quarters of a 4d or 5d ion's spin.", "The remaining notes are on the crystal's structure and ground state.", "Without a U, r²SCAN can turn an insulating sulfide or selenide with moments into a metal, as r²SCAN did GaV₄S₈ in our tests, though most such metals had no gap in HSE06 either.", "r²SCAN can give a metal moments that are too large, or that the real one lacks, and can choose the wrong order."], "caution": "Some of these results are doubtful; see the notes after them.", "values": {"band_gap_eV": 0.0, "sizes_of_the_largest_moments_within_atomic_spheres_μB": {"Ni": 0.92, "Nb": 0.14}}, "structure": {"cell": {"a": 12.15, "b": 3.293, "c": 15.049, "beta": 104}, "sites": [["Ni", "2a", 0, 0, 0], ["Ni", "2c", 0, 0, 0.5], ["Nb", "4i", 0.1469, 0, 0.3752], ["Nb", "4i", 0.4284, 0, 0.8236], ["S", "4i", 0.0781, 0, 0.8834], ["S", "4i", 0.1662, 0, 0.0983], ["S", "4i", 0.2531, 0, 0.7004], ["S", "4i", 0.3603, 0, 0.4925], ["S", "4i", 0.495, 0, 0.313]], "relaxed_in": "r²SCAN", "starting_structure": "a guess, made by putting other elements into another crystal's structure, and relaxing or resizing it with learned potentials"}, "ground_state": {"method": "r²SCAN", "program": "dft", "energy_above_hull_meV_per_atom": 45, "band_gap_eV": 0.0, "magnetic_order": "antiferromagnetic", "kind_of_order_is_decided_in_this_method": false}, "notes_on_the_results": {"notes": ["HSE06's run for the gap ends with other moments than the ground state's: the net moment per formula unit goes from 0.00 to 0.43 μB.", "The remaining notes are on the crystal's structure and ground state.", "Another structure of this formula, one built by analogy with a form of Ta₂NiS₅, in space group Cmcm, lies 20 meV per atom below the crystal.", "The magnetic order is undecided, since the lowest states are too close to rank with confidence."]}, "run_times": {"this_property": ["HSE06 single point with band energies, 2 runs (32 atoms, 24 k-points, bands at 10 k-points, spin-polarised): 3.8 to 4.3 min each on 32 vCPUs (Intel Xeon).", "PBEsol+U single point, 2 runs (32 atoms, 9 k-points, spin-polarised): 15 to 27 s each on 4 vCPUs (Intel Xeon).", "PBEsol+U search for the lowest filling of the orbitals (32 atoms, 9 k-points, spin-polarised, light settings): 3.8 min on 4 vCPUs (Intel Xeon).", "Together these used 4.6 vCPU-hours."]}}